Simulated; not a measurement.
{"formula": "Sr4Rh", "space_group": "Cmce", "property": "electron–phonon coupling and superconductivity", "method": {"name": "Harmonic phonons and their coupling to the electrons by linear response in r²SCAN, without spin–orbit coupling, and then the isotropic Eliashberg equations, with an assumed μ* of 0.13, the conventional value (arXiv:cond-mat/9604124), which we take at the phonons' root mean square energy", "program": "dft", "known_error": "In our tests on 39 superconductors it gave 0.3 to 5.5 times the measured transition temperature, and typically 1.3 times, on 20 its λ was typically 1.5 times the value inferred from experiment, and a few metals that hardly superconduct, or don't, got transitions of up to 12 K."}, "notes": ["The mesh of phonons stands for a supercell 11 Å wide. The electrons' smearing of 0.4 eV, with which the phonons were calculated, can hide a weak charge-density wave. For the sums over the Fermi surface, the phonons and their coupling were interpolated onto a much denser mesh.", "With an eighth of the points on the mesh for the Fermi surface, λ comes out within 1%. The full mesh's density of states is within 3% of the converged one. The phonons' own mesh wasn't refined. At q = (0, 0, 0.5), q = (0, 1, 0.5) and q = (0.5, 0.5, 0) in the reciprocal axes of the cell that is given, where a distortion would double the primitive cell, the phonons are merely interpolated, so an instability there could be missed.", "A transition temperature of zero means that none was found down to 0.1 K."], "structure": {"cell": {"a": 8.451, "b": 14.767, "c": 7.029}, "sites": [["Sr", "8e", 0.25, 0.0773, 0.25], ["Sr", "8f", 0, 0.163, 0.7761], ["Rh", "4a", 0, 0, 0]], "relaxed_in": "r²SCAN+rVV10", "starting_structure": "a calculated one from the Open Quantum Materials Database"}, "values": {"electron_phonon_coupling_lambda": 0.12, "lambda_by_the_element_that_moves": {"Sr": 0.1, "Rh": 0.02}, "three_lowest_branches_share_of_lambda_percent": 19, "most_strongly_coupled_share_of_the_zone_that_gives_half_of_lambda_percent": 46, "superconducting_temperature_K": 0.0, "superconducting_temperature_at_other_mu_star_K": {"0.10": 0, "0.16": 0}, "superconducting_temperature_anisotropic_K": 0.0, "sommerfeld_coefficient_with_phonon_enhancement_mJ_per_K2_per_mol_of_formula_units": 9.0, "states_of_both_spins_at_fermi_level_per_eV_per_atom": 0.68, "plasma_energy_eV": 2.6, "root_mean_square_fermi_speed_1e6_m_per_s": 0.41, "coupling_weighted_logarithmic_mean_phonon_energy_meV": 7.9, "coupling_weighted_root_mean_square_phonon_energy_meV": 9.6, "lambda_times_mean_square_phonon_energy_meV2": 11, "phonon_energy_below_which_half_of_lambda_lies_meV": 8.5, "highest_phonon_energy_meV": 18}, "ground_state": {"method": "r²SCAN+rVV10", "program": "dft", "energy_above_hull_meV_per_atom": 6, "magnetic_order": "none"}, "notes_on_the_results": {"notes": ["The values aren't for the structure given, but for the one to which it relaxes again in r²SCAN without dispersion forces, where its volume is 2.2% larger."]}, "run_times": {"this_property": ["r²SCAN single point (10 atoms, 24 k-points): 9 s on 4 vCPUs (Intel Xeon).", "r²SCAN relaxation, 2 runs (10 atoms): 17 s (90 k-points, 4 steps) and 22 s (192 k-points, 3 steps) on 16 vCPUs (Intel Xeon).", "r²SCAN DFPT electron–phonon coupling with its ground state, Boltzmann resistivity and Eliashberg equations (10 atoms, 108 k-points, 4-point q-mesh, 2,048-point fine k- and q-mesh): 98 min on 60 vCPUs (Intel Xeon).", "Together these used 98 vCPU-hours."]}}